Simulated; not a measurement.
{"formula": "K2CaCoF6", "space_group": "P2/m", "property": "band gap", "method": {"name": "HSE06, without phonons or spin–orbit coupling", "program": "dft", "known_error": "In our tests on 44 magnetic insulators of 3d metals, HSE06 missed the measured gap, mostly an edge of absorption, by 0.7 eV on average, and was usually too wide."}, "notes": ["Whether the gap is direct is judged in the zone of the magnetic cell, which is twice as large as the crystal's primitive cell and folds its bands.", "Excitations within a partly filled d shell can absorb light far below this gap.", "The remaining notes are on the crystal's structure and ground state.", "r²SCAN+U can choose the wrong magnetic order, or give one to a crystal that really has none.", "With a U, an order of the d orbitals can distort a crystal far more than it really does."], "structure": {"cell": {"a": 4.29, "b": 5.966, "c": 5.959, "beta": 90.07}, "sites": [["K", "1a", 0, 0, 0], ["K", "1f", 0, 0.5, 0.5], ["Ca", "1e", 0.5, 0.5, 0], ["Co", "1g", 0.5, 0, 0.5], ["F", "1b", 0, 0.5, 0], ["F", "1c", 0, 0, 0.5], ["F", "4o", 0.4957, 0.2389, 0.738]], "relaxed_in": "r²SCAN+U (U = 2.3 eV on Co)", "starting_structure": "a calculated one, made by putting other elements into a structure from the Materials Project or the Crystallography Open Database and relaxing it with the learned potential PET-OMat"}, "values": {"band_gap_eV": 5.16, "gap_type": "indirect, but nearly direct", "least_direct_gap_eV": 5.18, "sizes_of_the_largest_moments_within_atomic_spheres_μB": {"Co": 2.64}}, "ground_state": {"method": "r²SCAN+U", "program": "dft", "energy_above_hull_meV_per_atom": 32, "band_gap_eV": 3.99, "magnetic_order": "antiferromagnetic"}, "notes_on_the_results": {"notes": ["The remaining notes are on the crystal's structure and ground state.", "The crystal's structure is within 0.1 Å of space group P4/mmm.", "The crystal's relaxation began in space group P4/mmm with 10 atoms in the primitive cell, and didn't keep that symmetry."]}, "run_times": {"this_property": ["HSE06 single point with band energies (20 atoms, 24 k-points, bands at 4 k-points, spin-polarised): 70 s on 16 vCPUs (Intel Xeon)."]}}